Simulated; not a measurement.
{"formula": "CdZn4Te4Se", "space_group": "Imm2", "property": "dielectric response", "method": {"name": "r²SCAN perturbation theory for the field, and r²SCAN+rVV10 finite displacements for the vibrations, at 0 K", "program": "dft", "known_error": "In our tests against measurements, in r²SCAN, electronic permittivities of main-group and closed-shell compounds were typically 4% too high (65 crystals), and static ones under 20 were 4% off (85, mostly measured at room temperature)."}, "notes": ["The indices and the reflectance, at normal incidence, hold well below the gap and above the vibrations, and the polarisability is by Clausius and Mossotti's relation. A single permittivity is a mean over directions, and the single index and the reflectance follow from the mean electronic permittivity. The principal indices are listed lowest first, and the birefringence is their spread.", "Tensors have x along a and y in the plane of a and b, and a Born tensor is that of the atom at its site's listed position, with a row for each direction of the field. An element's sites are numbered in the structure's order.", "The listed frequencies are harmonic, at Γ and transverse, with each degenerate set given once. Stability away from Γ wasn't calculated.", "The static permittivity is for a cell that keeps its shape, so it leaves out any part from a piezoelectric strain.", "The values leave out spin–orbit coupling.", "The remaining notes are on the crystal's structure and ground state.", "The gap in r²SCAN+rVV10 is typically 20 to 30% too narrow, by our tests.", "With spin–orbit coupling a gap in r²SCAN+rVV10 is usually too narrow, so it needn't be nearer the real one than the gap without."], "values": {"static_permittivity": 10.3, "electronic_permittivity": 7.56, "ionic_permittivity": 2.75, "refractive_index": 2.75, "principal_refractive_indices": [2.74, 2.751, 2.757], "birefringence": 0.017, "reflectance_below_the_gap": 0.218, "electronic_polarisability_Å3_per_formula_unit": 46.0, "static_permittivity_tensor": [[10.3, 0, 0], [0, 10.3, 0], [0, 0, 10.3]], "electronic_permittivity_tensor": [[7.57, 0, 0], [0, 7.51, 0], [0, 0, 7.6]], "born_charges_e": [{"site": "Cd", "mean": 2.24, "tensor": [[2.14, 0, 0], [0, 2.27, 0], [0, 0, 2.32]]}, {"site": "Zn1", "mean": 1.98, "tensor": [[2.0, 0, 0], [0, 1.91, -0.05], [0, 0.04, 2.03]]}, {"site": "Zn2", "mean": 2.06, "tensor": [[2.07, 0, 0], [0, 2.12, 0.02], [0, 0.03, 1.99]]}, {"site": "Te1", "mean": -1.98, "tensor": [[-2.01, 0, 0], [0, -1.92, 0], [0, 0.07, -2.01]]}, {"site": "Te2", "mean": -1.97, "tensor": [[-2.01, 0, 0], [0, -1.92, 0.03], [0, 0.08, -1.99]]}, {"site": "Se", "mean": -2.42, "tensor": [[-2.25, 0, 0], [0, -2.66, 0], [0, 0, -2.34]]}], "infrared_active_frequencies_cm-1": [41, 51, 58, 60, 67, 71, 101, 102, 140, 144, 153, 155, 171, 174, 176, 178, 178, 180, 184, 188, 189, 197, 217], "permittivity_that_each_adds": [0.01, 0.0, 0.03, 0.0, 0.01, 0.0, 0.0, 0.01, 0.03, 0.03, 0.12, 0.15, 0.13, 0.15, 0.46, 0.27, 0.34, 0.4, 0.0, 0.07, 0.23, 0.2, 0.11], "other_optical_frequencies_cm-1": [41, 55, 176, 179], "highest_polar_longitudinal_frequency_cm-1": 226}, "structure": {"cell": {"a": 4.304, "b": 21.417, "c": 6.097}, "sites": [["Cd", "2a", 0, 0, 0], ["Zn", "4d", 0, 0.2029, 0.0334], ["Zn", "4d", 0, 0.4032, 0.0313], ["Te", "4d", 0, 0.1029, 0.2845], ["Te", "4d", 0, 0.3027, 0.2844], ["Se", "2b", 0, 0.5, 0.2459]], "relaxed_in": "r²SCAN+rVV10", "starting_structure": "a calculated one, made by putting other elements into a structure from the Materials Project or the Crystallography Open Database and relaxing it with the learned potential PET-OMat"}, "ground_state": {"method": "r²SCAN+rVV10", "program": "dft", "energy_above_hull_meV_per_atom": 13, "magnetic_order": "none"}, "notes_on_the_results": {"notes": ["Of the 2.75 that the ions add to the mean permittivity, 0.46 comes from the vibration at 176 cm⁻¹ (kinetic energy 66% Zn and 33% Te), 0.40 from that at 180 cm⁻¹ (58% Zn and 36% Te) and 0.34 from that at 178 cm⁻¹ (47% Zn, 31% Te and 16% Se). The lowest vibration that adds 0.1 or more is at 153 cm⁻¹ (62% Te and 30% Cd), and adds 0.12. The polar vibrations' mean frequency, weighted by what each adds and taken over inverse squares, is 177 cm⁻¹. That leaves out those under 144 cm⁻¹, which together add only 0.10.", "The lowest optical vibration's kinetic energy is 46% Cd, 21% Te, 20% Se and 12% Zn, and the highest one's 53% Se and 44% Zn."]}, "run_times": {"this_property": ["r²SCAN+rVV10 finite-difference Γ-point phonons with their ground state (10 atoms, 64 k-points): 80 s on 16 vCPUs (AMD EPYC).", "r²SCAN DFPT permittivity and Born charges with their ground state (10 atoms, 64 k-points, 432-point k-mesh for the density and further k-points of its own for the field's response): 1.7 min on 16 vCPUs (AMD EPYC).", "Together these used 49 vCPU-minutes."]}}